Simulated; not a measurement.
{"formula": "Ba2IrSi", "space_group": "R3m", "property": "plasma frequency and Fermi velocity", "method": {"name": "r²SCAN+rVV10", "program": "The DFT code and BoltzTraP2 26.3.1", "known_error": "In our tests on 28 metals, its plasma frequencies missed the measured ones by 13% in the median and were mostly too high, most of all in the magnets Fe and FeSn, at 1.7 and 2.6 times the measured."}, "notes": ["BoltzTraP2 interpolated the bands from 438 irreducible k-points. The sums over the Fermi surface are at 300 K, without spin–orbit coupling. The plasma frequency is Drude's, unscreened. All electrons are taken to have one mean free path λ, which isn't calculated. Correlations that make electrons heavier are left out."], "structure": {"cell": {"a": 4.207, "c": 27.007}, "sites": [["Ba", "3a", 0, 0, 0], ["Ba", "3a", 0, 0, 0.1677], ["Ir", "3a", 0, 0, 0.4171], ["Si", "3a", 0, 0, 0.7505]], "relaxed_in": "r²SCAN+rVV10", "starting_structure": "a calculated one from the Alexandria database"}, "values": {"plasma_frequency_eV": 3.03, "rms_fermi_velocity_1e5_m_per_s": 3.82, "resistivity_times_mean_free_path_1e-16_ohm_m2": 22.2, "lowest_plasma_frequency_eV": 1.12, "highest_plasma_frequency_eV": 3.62, "resistivity_times_mean_free_path_along_best_axis_1e-16_ohm_m2": 15.6, "resistivity_times_mean_free_path_along_worst_axis_1e-16_ohm_m2": 132}, "ground_state": {"method": "r²SCAN+rVV10", "program": "dft", "energy_above_hull_meV_per_atom": 79, "magnetic_order": "none"}, "notes_on_the_results": {"notes": ["The plasma frequency is 3.62 eV in the ab plane and 1.12 along c, with a root mean square of 3.03. On their own k-mesh, these sums have 0.83 states per eV and atom at the Fermi level.", "The resistivity times λ is 15.6 × 10⁻¹⁶ Ω m² in the ab plane and 132 along c, with a harmonic mean of 22.2."]}, "run_times": {"this_property": ["r²SCAN+rVV10 single point with band energies, 2 runs (4 atoms, 392 k-points): 13 s (bands at 66 k-points) and 21 s (bands at 169 k-points) on 4 vCPUs (AMD EPYC).", "r²SCAN+rVV10 single point with band energies, 3 runs (4 atoms, 392 k-points): from 11 s (bands at 438 k-points) to 12 s (bands at 320 k-points) on 16 vCPUs (AMD EPYC), summing to 35 s.", "BoltzTraP2, band interpolation and Boltzmann transport, 3 runs (4 atoms, 3 bands): from 3 s (66 irreducible k-points) to 4 s (438 irreducible k-points) on 4 vCPUs (Intel Xeon), summing to 10 s.", "Together these used 12 vCPU-minutes."]}}